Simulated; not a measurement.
{"formula": "Na2AmO2(BO3)", "space_group": "Cmcm", "property": "effective masses", "method": {"name": "r²SCAN without spin–orbit coupling or phonons, as the bare bands' conductivity masses, averaged over each edge's carriers at 300 K", "program": "The DFT code and BoltzTraP2 26.3.1"}, "notes": ["A carrier's mass is the harmonic mean over directions.", "The distance to the next band is the least at one k-point, among the states within 0.1 eV of the edge.", "The moments are held in their order, which a real crystal may have lost at 300 K. Another order, even of nearly the same energy, can halve or double a heavy mass.", "Values are capped at 50 mₑ. A heavier mass is only rough, and the interpolation's noise can make it far too light.", "In reality an actinide's 5f bands are much changed by spin–orbit coupling and by correlation, which are left out, so the figures for any edge that is made of them are only a rough guide.", "The remaining notes are on the crystal's structure and ground state.", "Nearly all the compounds of Am from which the hull is built are copies of like elements' compounds, so a missing competing phase is likelier than usual.", "A partly filled 5f shell has several states in r²SCAN, and a calculation can end in one that is up to 0.1 eV per atom above the lowest, with another gap and another ranking of the magnetic orders. In our tests against measurement, r²SCAN bound trivalent americium too weakly, by about 0.8 eV for each Am atom, and tetravalent by 0.4. So it can make americium divalent where it really isn't.", "r²SCAN puts the filled 5f levels of americium too high and the empty ones too low, so the real gap may be much wider than r²SCAN's, as it was by 1.5 to 2 eV in our tests of three dioxides.", "r²SCAN can choose the wrong magnetic order, or give one to a crystal that really has none."], "caution": "Some of these results are doubtful; see the notes after them.", "structure": {"cell": {"a": 9.749, "b": 6.609, "c": 6.957}, "sites": [["Na", "8e", 0.1822, 0, 0], ["Am", "4c", 0, 0.3559, 0.25], ["B", "4c", 0, 0.7985, 0.25], ["O", "4c", 0, 0.005, 0.25], ["O", "8f", 0, 0.3112, 0.5824], ["O", "8g", 0.1924, 0.3423, 0.25]], "relaxed_in": "r²SCAN", "starting_structure": "a guess, made by putting other elements into another crystal's structure, with its cell estimated from like compounds, by learned potentials and a fit to DFT's volumes"}, "values": {"electron_mass_mₑ": 14, "electron_masses_by_direction_mₑ": {"along b": 6.4, "along a": 17, "along c": "over 50"}, "electron_density_of_states_mass_mₑ": 14, "effective_density_of_conduction_states_at_300_K_per_cm3": 1.4e+21, "distance_to_the_next_conduction_band_of_its_spin_eV": 0.03, "hole_mass_mₑ": 5.8, "hole_masses_by_direction_mₑ": {"along b": 2.4, "along a": 9.1, "along c": "over 50"}, "hole_density_of_states_mass_mₑ": 5.5, "effective_density_of_valence_states_at_300_K_per_cm3": 3.2e+20, "distance_to_the_next_valence_band_of_its_spin_eV": 0.07}, "ground_state": {"method": "r²SCAN", "program": "dft", "energy_above_hull_meV_per_atom": 5, "magnetic_order": "antiferromagnetic"}, "notes_on_the_results": {"notes": ["Electrons: 6.44 mₑ along b, 16.8 along a and 4700 along c, with a harmonic mean of 14.0. Their density-of-states mass, with all bands and valleys, is 14.3 mₑ. At the edge's own wavevector, the next band of its spin lies 0.05 eV higher. Among the states within 0.1 eV of the edge, that vertical distance falls to about 0.03 eV.", "Holes: 2.44 mₑ along b, 9.12 along a and 1900 along c, with a harmonic mean of 5.77. Their density-of-states mass, with all bands and valleys, is 5.49 mₑ. At the edge's own wavevector, the next band of its spin lies 0.21 eV lower. Among the states within 0.1 eV of the edge, that vertical distance falls to about 0.07 eV.", "The gap of these bands, 0.56 eV, is well under HSE06's, 2.54, so their edges may be other states than the real ones, or have other shapes.", "The magnetic cell is twice as large as the crystal's primitive cell. That folds the bands, so the next band can be the same one, brought from another wavevector.", "The remaining notes are on the crystal's structure and ground state.", "The ground state's moments on americium are the spins alone, without the orbital moments that spin–orbit coupling brings. The real moments on americium, and their order, may be quite different, or they may vanish.", "In its magnetic order, a distortion shifts atoms by up to 0.05 Å, which is averaged out in the structure that is given.", "The ground state's band edges weren't searched for again with spin–orbit coupling, so its gap with that may be too wide."], "on_the_method": {"known_error": "We have no test on magnets or on bands as narrow as its electrons' and holes', whose masses depend strongly on the functional, and whose real carriers often hop as small polarons."}}, "run_times": {"this_property": ["r²SCAN single point with band energies, 5 runs (36 atoms, 96 k-points, spin-polarised): from 78 s (bands at 1 k-point) to 14 min (bands at 320 k-points) on 16 vCPUs (Intel Xeon), summing to 33 min.", "BoltzTraP2, band interpolation and Boltzmann transport (36 atoms, 12 bands, 248 irreducible k-points): 4 s on 4 vCPUs (Intel Xeon).", "Together these used 8.8 vCPU-hours."]}}